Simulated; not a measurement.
{"formula": "NaHg2O2Cl", "space_group": "P6_222", "property": "orbital make-up of the electronic states", "method": {"name": "r²SCAN, with Löwdin's projections of the states", "program": "our DFT code", "known_error": "In our tests on 61 crystals, our DFT code and VASP agreed within 0.05 eV on a centre and 1 point on a share nine times in ten, but another choice of orbitals often changes a share by 10 to 60% of itself, and typically moves a centre by 0.1 eV, or by 0.3 for an early metal's d and 0.7 for a metal's p."}, "notes": ["Our DFT code projects the states on free atoms' orbitals, made orthogonal by Löwdin's method, and our own script averages over energy, so counts and shares are approximate.", "A shell's centre is the mean energy of the middle 80% of its filled states, over all its element's atoms, and its marks are the means around their 10% and 90% points. Its count includes its share of the bonds, so a formally empty shell has one too.", "What a shell has below the lowest energy that is counted, as in the 2s bands of N, O and F, is left out, so its count can be short.", "Energies are from the valence-band top, and states are counted down to −12 eV, or −17 for Hg 5d. A shell may have gaps between its marks, so its centre is a mean and needn't be a level. Weight in a distant band can pull a mark far out, and the centre too.", "The shares of the highest filled and the lowest empty state are means over any states that are degenerate with them. Those within 0.3 eV can differ, since a flatter band nearby can outweigh that state.", "These states are calculated without spin–orbit coupling, which would split Hg 5d.", "The remaining notes are on the crystal's structure and ground state.", "The gap in r²SCAN is typically 20 to 30% too narrow, by our tests."], "caution": "Some of these results are doubtful; see the notes after them.", "values": {"filled_shells": {"Hg 5d": {"electrons_per_atom": 9.7, "centre_eV": -5.36, "lower_mark_eV": -6.5, "upper_mark_eV": -3.6}, "O 2p": {"electrons_per_atom": 5.1, "centre_eV": -2.14, "lower_mark_eV": -6.2, "upper_mark_eV": -0.3}, "Cl 3p": {"electrons_per_atom": 5.8, "centre_eV": -1.04, "lower_mark_eV": -2.8, "upper_mark_eV": -0.3}}, "shares_within_0.3_eV_of_the_valence_band_top_percent": {"O 2p": 51, "Cl 3p": 32, "Hg 5d": 13, "the rest": 4}, "shares_within_0.3_eV_of_the_conduction_band_bottom_percent": {"O 2p": 28, "Hg 5d": 15, "Cl 3p": 1, "the rest": 56}, "shares_of_the_highest_filled_state_percent": {"O 2p": 85, "Hg 5d": 13, "Cl 3p": 1, "the rest": 1}, "shares_of_the_lowest_empty_state_percent": {"O 2p": 27, "Hg 5d": 16, "the rest": 57}}, "structure": {"cell": {"a": 6.543, "c": 9.615}, "sites": [["Na", "3a", 0, 0, 0], ["Hg", "6f", 0.5, 0, 0.1724], ["O", "6j", 0.1472, 0.2944, 0.5], ["Cl", "3d", 0.5, 0, 0.5]], "relaxed_in": "r²SCAN", "starting_structure": "a calculated one from the Open Quantum Materials Database"}, "ground_state": {"method": "r²SCAN", "program": "our DFT code", "energy_above_hull_meV_per_atom": 0, "magnetic_order": "none"}, "notes_on_the_results": {"notes": ["The rest of the states lies in shells that aren't named, such as most elements' outer s, or in no orbital, as between the atoms. At the conduction-band bottom it is so large that the named shells are a poor description. Most metals' empty p shells aren't projected on, so their neighbours' counts and shares take in part of that weight."]}, "run_times": {"this_property": ["Our DFT code, r²SCAN single point with density of states (18 atoms, 75 k-points, 600-point k-mesh for the density of states): 50 s on 16 vCPUs (Intel Xeon)."]}}